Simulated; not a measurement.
{"formula": "Pt2Te", "space_group": "Cmcm", "property": "one free layer's structure and bands, and the energy to peel it off the crystal", "method": {"name": "r²SCAN+rVV10", "program": "dft", "known_error": "In our tests its exfoliation energies lay within the wide scatter of measurements for three crystals and 35% under the one measurement for a fourth, and of gapless layers only graphene has been compared, whose work function it put 0.3 eV too low."}, "notes": ["The layer's values leave out spin–orbit coupling.", "The shortest contact between the crystal's layers is Te–Te.", "The layer was relaxed with about 14 Å of vacuum between its images, keeping its symmetry, and wasn't tested for distortions or unstable vibrations. Its cell is converged to about 0.3% by its stress, with any steps made between relaxations in fixed cells.", "The space group and the ground state are the bulk crystal's, as are the sizes of the errors in the later notes, though their warnings about the method hold for the layer too."], "values": {"exfoliation_energy_meV_per_Å2": 36.6, "exfoliation_energy_meV_per_atom": 95, "layer_band_gap_eV": 0.0, "layer_states_at_fermi_level_per_eV_per_atom": 0.65, "layer_work_function_eV": 3.89, "layer_magnetic_order": "none", "layer_thickness_between_outermost_nuclei_Å": 5.58, "layer_strain_when_freed_percent": {"least": -0.9, "greatest": 0.5}, "layer_spacing_in_the_crystal_Å": 8.02, "shortest_contact_between_layers_Å": 3.7}, "structure": {"free_layer": {"layer_group_in_its_standard_setting": "pmma", "cell": {"a": 3.893, "b": 3.963, "gamma": 90.0}, "columns": ["element", "x", "y", "height_Å"], "atoms": [["Pt", 0.25, 0.5, -1.136], ["Pt", 0.75, 0.0, -0.99], ["Pt", 0.25, 0.0, 0.99], ["Pt", 0.75, 0.5, 1.136], ["Te", 0.25, 0.0, -2.789], ["Te", 0.75, 0.0, 2.789]], "relaxed_in": "r²SCAN+rVV10"}, "bulk_crystal": {"cell": {"a": 3.945, "b": 16.033, "c": 3.927}, "sites": [["Pt", "4c", 0, 0.0614, 0.25], ["Pt", "4c", 0, 0.431, 0.25], ["Te", "4c", 0, 0.8259, 0.25]], "relaxed_in": "r²SCAN+rVV10", "starting_structure": "a calculated one from the Alexandria database"}}, "ground_state": {"method": "r²SCAN+rVV10", "program": "dft", "energy_above_hull_meV_per_atom": 85, "magnetic_order": "none"}, "run_times": {"this_property": ["r²SCAN+rVV10 single point, 5 runs (6 atoms): from 15 s (196 k-points, spin-polarised, cell with vacuum) to 27 s (1,764 k-points) on 16 vCPUs (AMD EPYC), summing to 1.7 min.", "r²SCAN+rVV10 single point, 2 runs (6 atoms, 196 k-points, cell with vacuum): 21 s each on 4 vCPUs (AMD EPYC).", "r²SCAN+rVV10 relaxation in a fixed cell, 4 runs (6 atoms, 196 k-points, cell with vacuum): from 14 s (6 steps) to 14 s (5 steps) on 16 vCPUs (AMD EPYC), summing to 56 s.", "r²SCAN+rVV10 single point with band energies (6 atoms, 196 k-points, bands at 168 k-points, cell with vacuum): 11 s on 16 vCPUs (AMD EPYC).", "Together these used 47 vCPU-minutes."]}}